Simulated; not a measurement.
{"formula": "Sc(SeO3)Br", "space_group": "Pnma", "property": "spin–orbit splittings at the band edges", "method": {"name": "r²SCAN with spin–orbit coupling", "program": "dft", "known_error": "In our tests on 11 semiconductors with no atom heavier than tellurium, r²SCAN's split-off energies were typically 5% under the measured ones (in Carrier and Wei, arXiv:cond-mat/0403409), while its gaps are usually too narrow, and its spin splittings have had only one test against measurement (Sakano et al., arXiv:1205.3005)."}, "notes": ["The bands, and so the gap, were made self-consistent with spin–orbit coupling, with no atom moved.", "The crystal has an inversion, which with time reversal keeps every level twofold, so no band's spins are split.", "Coordinates of k are in the reciprocal axes of the conventional cell.", "The remaining notes are on the crystal's structure and ground state.", "The gap in r²SCAN is typically 20 to 30% too narrow, by our tests."], "values": {"r²SCAN_gap_without_the_coupling_eV": 3.87, "r²SCAN_gap_with_the_coupling_eV": 3.82, "valence_top_at": "near k = (0, 0.33, 0)", "conduction_bottom_at": "near k = (0.48, 0.44, 0.5)", "valence_spin_splitting_meV": 0, "valence_spin_splitting_coefficient_α_eV_Å": 0, "conduction_spin_splitting_meV": 0, "conduction_spin_splitting_coefficient_α_eV_Å": 0}, "structure": {"cell": {"a": 7.283, "b": 6.526, "c": 8.604}, "sites": [["Sc", "4c", 0.0948, 0.25, 0.0273], ["Se", "4c", 0.2141, 0.25, 0.6363], ["Br", "4c", 0.4379, 0.25, 0.1807], ["O", "4c", 0.2497, 0.25, 0.8291], ["O", "8d", 0.1303, 0.5674, 0.0723]], "relaxed_in": "r²SCAN", "starting_structure": "a guess, made by putting other elements into another crystal's structure, and relaxing or resizing it with learned potentials"}, "ground_state": {"method": "r²SCAN", "program": "dft", "energy_above_hull_meV_per_atom": 0, "magnetic_order": "none"}, "notes_on_the_results": {"notes": ["Without the coupling, neither edge is a threefold level that lies clear of the other bands, so no split-off energy is given."]}, "run_times": {"this_property": ["r²SCAN+SOC single point with band energies (24 atoms, 24 k-points, with a search for the band edges over many further k-points): 30 s on 16 vCPUs (Intel Xeon)."]}}